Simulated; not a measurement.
{"material": "NbNi₃ on Ge(001)", "family": "metallic compounds on silicon and germanium", "design": {"semiconductor": "Ge", "face": "(001)", "contact": "NbNi3"}, "name": "NbNi₃ on Ge(001)", "semiconductor": "Ge", "semiconductor_face": "(001)", "contact": "NbNi3", "contact_structure": "relaxed from COD 1522733", "contact_space_group": "Pmmn", "spin": "none, so any magnetic order is left out", "terminating_element": null, "segregated_element": null, "method": "Periodic cells of alternating semiconductor and contact, each with two interfaces and its own orientation of the contact, which takes the strain. The learned potential PET-MAD chose each cell's endings and arrangement. Our DFT code then relaxed all but the semiconductor's middle in r²SCAN (PAW, 480 eV). A barrier joins r²SCAN's Fermi level to the bulk's HSE06 band edges through the electrostatic potential in that middle, with spin–orbit coupling in the valence edge. It and the interface energy are means of the cell's two interfaces. The interface energy is against the bulk semiconductor and the strained contact, whose strain energy is the learned potential's, at the chemical potentials given, which are in the middle of any range that is left free, and against the pure element for any added atoms. That with no reservoir has each cell at the potentials that favour it least, of those that the two crystals allow. A relaxation has settled once its forces are under 0.12 eV/Å and the next step promises under 0.03 eV, or once they are under 0.35 eV/Å and two steps have gained under 0.03 eV.", "check_against_measurements": {"summary": "This method failed its comparison with measurements on such contacts. Against published barriers of 12 compound contacts on Si and Ge, half of them sputtered nitrides and most with one reading, it was 0.30 eV off (root mean square). The difference between two contacts was 0.36 eV off, which is worse than the 0.26 eV of predicting none, and had the right sign in only 7 of 18 pairs that differ by 0.2 eV or more. Three of the nitrides, including the worst miss, had an amorphous layer at the interface, which the calculation lacks, but it fails without them too. SiGe and interface energies are unchecked. So these values are this method's, and aren't known to be a real contact's.", "properties": {}}, "known_limit": "In the comparison with measurements, six of the seven contacts on Ge whose electron barriers were calculated under 0.35 eV measure 0.49 to 0.60 eV. So a low calculated electron barrier on Ge, or a high one for holes, is probably not a real contact's.", "notes": ["with one cell, the barrier is that of the arrangement found, and another search could give a different one", "every interface is clean and at 0 K; the search lets the outer 3 to 4 Å of each crystal mix, which for a reactive metal can take up most or all of the contact, as that may be only 11 Å thick", "the search is short and can miss the lowest arrangement, and the barriers have no image lowering or band bending", "the k-mesh is shifted to leave out the zone's centre, so states at a band's very edge aren't sampled; a negative barrier means that the Fermi level lies in the band, and its size is rough", "VASP supplied the band edges' small steps from the k-mesh to the true extrema, and the spin–orbit shift"], "electron_barrier_eV": 0.51, "hole_barrier_eV": 0.14, "hse06_band_gap_eV": 0.65, "interface_energy_J_per_m2": 0.89, "interface_energy_with_no_reservoir_J_per_m2": 1.11, "values_are": "means over the cells", "cells_without_a_result": 0, "barrier_standard_error_eV": 0.14, "barrier_standard_error_is": "from the 0.14 eV by which such a contact's cells usually scatter", "chemical_potentials_against_the_elements_eV": {"Ge": 0.0, "Nb": -0.56, "Ni": -0.19}, "cells": [{"contact_face": "(010)", "contact_strains_percent": [6.5, -0.5], "area_angstrom2": 80.5, "formula": "Ge74Nb24Ni84", "electron_barrier_eV": 0.51, "hole_barrier_eV": 0.14, "interface_energy_J_per_m2": 0.89, "rough_electron_barriers_at_the_semiconductors_upper_and_lower_faces_from_the_field_in_its_middle_eV": [0.45, 0.57], "depth_of_the_deepest_atom_whose_bonding_differs_from_the_bulks_angstrom": 4.1, "k_mesh": [4, 4, 1], "largest_force_eV_per_angstrom": 0.045, "relaxation_settled": true, "thickest_mixed_layer_angstrom": 0.8, "contact_atoms": 108, "contact_atoms_over_3.6_angstrom_from_the_semiconductors": 72, "structure_from_the_learned_potential": {"lattice_angstrom": [[4.013, 8.027, 0.0], [-8.027, 4.013, 0.0], [-3.841, -2.767, 36.844]], "species": ["Ni", "Ni", "Ni", "Ni", "Ni", "Ni", "Ni", "Ni", "Nb", "Nb", "Ni", "Nb", "Ni", "Nb", "Ni", "Ni", "Ni", "Ni", "Ni", "Ni", "Ni", "Ni", "Ni", "Ni", "Ge", "Ge", "Ge", "Ge", "Ge", "Ni", "Ge", "Ni", "Ge", "Ge", "Ge", "Ge", "Ge", "Ge", "Ge", "Ge", "Ge", "Ge", "Ge", "Ge", "Ge", "Ge", "Ge", "Ge", "Ge", "Ge", "Ge", "Ge", "Ge", "Ge", "Ge", "Ge", "Ge", "Ge", "Ge", "Ge", "Ge", "Ge", "Ge", "Ge", "Ge", "Ge", "Ge", "Ge", "Ge", "Ge", "Ge", "Ge", "Ge", "Ge", "Ge", "Ge", "Ge", "Ge", "Ge", "Ge", "Ge", "Ge", "Ge", "Ge", "Ge", "Ge", "Ge", "Ge", "Ge", "Ge", "Ge", "Ge", "Ge", "Ge", "Ge", "Ge", "Ni", "Ni", "Ge", "Ge", "Ge", "Ge", "Ni", "Ni", "Ni", "Ni", "Ni", "Ni", "Ni", "Ni", "Ni", "Nb", "Ni", "Nb", "Ni", "Ni", "Nb", "Nb", "Ni", "Ni", "Ni", "Ni", "Ni", "Ni", "Ni", "Ni", "Ni", "Ni", "Ni", "Ni", "Nb", "Nb", "Nb", "Nb", "Ni", "Ni", "Ni", "Ni", "Ni", "Ni", "Ni", "Ni", "Ni", "Ni", "Ni", "Ni", "Nb", "Nb", "Nb", "Nb", "Ni", "Ni", "Ni", "Ni", "Ni", "Ni", "Ni", "Ni", "Ni", "Ni", "Ni", "Ni", "Nb", "Nb", "Nb", "Nb", "Ni", "Ni", "Ni", "Ni", "Ni", "Ni", "Ni", "Ni", "Ni", "Ni", "Ni", "Ni", "Nb", "Nb", "Nb", "Nb"], "cartesian_positions_angstrom": [[-4.25, 2.839, -13.7], [-0.188, 0.792, -13.63], [-3.958, 10.203, -13.6], [0.055, 8.228, -13.611], [1.794, 4.833, -13.538], [-2.225, 6.887, -13.527], [-1.957, 4.249, -13.504], [-5.988, 6.202, -13.466], [-2.141, 1.819, -12.532], [-0.171, 5.871, -12.374], [2.142, 7.209, -12.398], [-4.222, 7.847, -12.323], [-4.033, 5.04, -12.318], [-6.24, 3.786, -12.318], [-1.9, 9.202, -12.342], [0.082, 3.195, -12.199], [-4.062, 2.692, -11.323], [-0.282, 0.774, -11.141], [0.217, 8.249, -11.153], [-3.94, 10.207, -11.124], [1.771, 4.732, -10.983], [-2.0, 7.136, -10.987], [-2.065, 4.289, -10.958], [-6.033, 6.15, -10.894], [-3.777, 5.891, -10.192], [2.067, 6.846, -10.112], [-1.842, 9.899, -10.03], [-2.108, 2.012, -9.911], [-0.507, 5.694, -9.751], [-4.082, 8.134, -9.635], [-6.879, 4.476, -9.35], [-4.66, 3.937, -9.411], [-6.274, 7.595, -8.956], [-1.867, 7.869, -8.634], [-1.98, 4.033, -8.439], [1.867, 8.257, -8.19], [-4.105, 7.994, -7.26], [0.096, 3.924, -7.115], [-7.998, 4.054, -7.133], [-4.155, 4.075, -7.185], [-0.134, 8.042, -6.916], [-0.028, 10.132, -5.664], [-4.031, 6.047, -5.729], [-4.001, 9.998, -5.766], [0.026, 1.979, -5.649], [0.011, 5.954, -5.668], [2.007, 6.02, -4.257], [-2.007, 2.007, -4.257], [-2.007, 6.02, -4.257], [-2.007, 10.033, -4.257], [-6.02, 6.02, -4.257], [2.007, 8.027, -2.838], [-2.007, 4.013, -2.838], [-2.007, 8.027, -2.838], [-6.02, 4.013, -2.838], [-6.02, 8.027, -2.838], [-4.013, 8.027, -1.419], [0.0, 0.0, -1.419], [0.0, 4.013, -1.419], [0.0, 8.027, -1.419], [-4.013, 4.013, -1.419], [-4.013, 10.033, 0.0], [0.0, 2.007, 0.0], [0.0, 6.02, 0.0], [0.0, 10.033, 0.0], [-4.013, 6.02, 0.0], [-2.007, 6.02, 1.419], [-2.007, 10.033, 1.419], [-6.02, 6.02, 1.419], [2.007, 6.02, 1.419], [-2.007, 2.007, 1.419], [-2.007, 8.027, 2.838], [-6.02, 4.013, 2.838], [-6.02, 8.027, 2.838], [2.007, 8.027, 2.838], [-2.007, 4.013, 2.838], [0.0, 4.013, 4.257], [0.0, 8.027, 4.257], [-4.013, 4.013, 4.257], [-4.013, 8.027, 4.257], [0.0, 0.0, 4.257], [-0.032, 6.015, 5.746], [0.041, 10.039, 5.661], [-3.98, 6.005, 5.716], [-4.104, 10.021, 5.632], [0.023, 2.03, 5.72], [-2.076, 9.845, 6.919], [-1.981, 2.345, 7.123], [-5.961, 5.907, 7.146], [1.997, 6.019, 7.173], [-2.03, 6.023, 7.235], [1.883, 8.226, 8.286], [-5.966, 3.745, 8.368], [-2.597, 8.396, 8.804], [-1.43, 3.999, 9.077], [-5.653, 6.7, 9.473], [-2.04, 6.226, 9.497], [-3.75, 10.55, 9.536], [-0.202, 7.89, 9.638], [2.1, 5.359, 9.636], [-0.17, 0.92, 9.831], [-3.954, 3.393, 9.819], [0.233, 3.251, 10.577], [-4.048, 8.146, 10.613], [2.097, 7.545, 10.725], [-1.693, 9.539, 10.75], [-6.135, 4.114, 10.79], [-2.124, 2.154, 10.86], [-3.977, 5.569, 10.834], [0.041, 5.885, 10.83], [-2.06, 7.133, 11.856], [-1.866, 4.487, 11.928], [1.931, 5.039, 12.009], [-3.831, 10.48, 12.039], [-4.17, 3.089, 12.09], [-0.157, 1.112, 12.109], [-5.867, 6.455, 12.153], [0.185, 8.506, 12.185], [-4.052, 8.078, 13.181], [0.151, 3.47, 13.202], [-6.113, 4.082, 13.286], [-1.825, 9.476, 13.284], [2.216, 7.443, 13.288], [-0.057, 6.062, 13.265], [-2.082, 2.098, 13.321], [-3.797, 5.431, 13.3], [-5.741, 6.405, 14.56], [-1.742, 4.424, 14.484], [-3.751, 10.427, 14.532], [0.279, 8.414, 14.587], [-2.043, 7.06, 14.45], [1.977, 5.055, 14.494], [-4.061, 3.073, 14.57], [-0.054, 1.056, 14.568], [-3.792, 5.454, 15.767], [0.203, 3.449, 15.738], [-1.806, 9.452, 15.776], [2.216, 7.44, 15.783], [-4.066, 8.089, 15.737], [-0.067, 6.083, 15.763], [-6.096, 4.076, 15.807], [-2.078, 2.083, 15.815], [-2.13, 7.124, 16.987], [1.878, 5.111, 17.004], [-4.148, 3.111, 17.045], [-0.134, 1.103, 17.046], [-5.844, 6.468, 17.03], [-1.824, 4.462, 17.009], [-3.836, 10.474, 17.033], [0.178, 8.472, 17.062], [-4.078, 8.096, 18.222], [-0.059, 6.086, 18.24], [-6.088, 4.082, 18.282], [-2.072, 2.075, 18.286], [-3.801, 5.446, 18.266], [0.21, 3.439, 18.264], [-1.795, 9.465, 18.295], [2.22, 7.454, 18.304], [-5.742, 6.415, 19.505], [-1.724, 4.41, 19.498], [-3.733, 10.435, 19.53], [0.28, 8.428, 19.55], [-2.033, 7.077, 19.465], [1.976, 5.069, 19.498], [-4.049, 3.06, 19.53], [-0.038, 1.051, 19.539], [-3.795, 5.448, 20.732], [0.222, 3.44, 20.737], [-1.788, 9.468, 20.792], [2.211, 7.455, 20.809], [-4.068, 8.107, 20.716], [-0.041, 6.093, 20.746], [-6.084, 4.08, 20.8], [-2.071, 2.062, 20.801], [-2.126, 7.123, 21.918], [1.901, 5.117, 22.011], [-4.142, 3.11, 22.023], [-0.124, 1.099, 22.041], [-5.83, 6.47, 22.0], [-1.815, 4.446, 21.977], [-3.83, 10.496, 22.042], [0.192, 8.483, 22.108]]}, "structure_relaxed_in_r2scan": {"lattice_angstrom": [[4.013, 8.027, 0.0], [-8.027, 4.013, 0.0], [-3.838, -2.755, 36.825]], "species": ["Ni", "Ni", "Ni", "Ni", "Ni", "Ni", "Ni", "Ni", "Nb", "Nb", "Ni", "Nb", "Ni", "Nb", "Ni", "Ni", "Ni", "Ni", "Ni", "Ni", "Ni", "Ni", "Ni", "Ni", "Ge", "Ge", "Ge", "Ge", "Ge", "Ni", "Ge", "Ni", "Ge", "Ge", "Ge", "Ge", "Ge", "Ge", "Ge", "Ge", "Ge", "Ge", "Ge", "Ge", "Ge", "Ge", "Ge", "Ge", "Ge", "Ge", "Ge", "Ge", "Ge", "Ge", "Ge", "Ge", "Ge", "Ge", "Ge", "Ge", "Ge", "Ge", "Ge", "Ge", "Ge", "Ge", "Ge", "Ge", "Ge", "Ge", "Ge", "Ge", "Ge", "Ge", "Ge", "Ge", "Ge", "Ge", "Ge", "Ge", "Ge", "Ge", "Ge", "Ge", "Ge", "Ge", "Ge", "Ge", "Ge", "Ge", "Ge", "Ge", "Ge", "Ge", "Ge", "Ge", "Ni", "Ni", "Ge", "Ge", "Ge", "Ge", "Ni", "Ni", "Ni", "Ni", "Ni", "Ni", "Ni", "Ni", "Ni", "Nb", "Ni", "Nb", "Ni", "Ni", "Nb", "Nb", "Ni", "Ni", "Ni", "Ni", "Ni", "Ni", "Ni", "Ni", "Ni", "Ni", "Ni", "Ni", "Nb", "Nb", "Nb", "Nb", "Ni", "Ni", "Ni", "Ni", "Ni", "Ni", "Ni", "Ni", "Ni", "Ni", "Ni", "Ni", "Nb", "Nb", "Nb", "Nb", "Ni", "Ni", "Ni", "Ni", "Ni", "Ni", "Ni", "Ni", "Ni", "Ni", "Ni", "Ni", "Nb", "Nb", "Nb", "Nb", "Ni", "Ni", "Ni", "Ni", "Ni", "Ni", "Ni", "Ni", "Ni", "Ni", "Ni", "Ni", "Nb", "Nb", "Nb", "Nb"], "cartesian_positions_angstrom": [[-4.252, 2.83, -13.709], [-0.19, 0.781, -13.644], [-3.946, 10.187, -13.587], [0.058, 8.204, -13.585], [1.783, 4.811, -13.541], [-2.229, 6.891, -13.528], [-1.959, 4.248, -13.482], [-5.986, 6.2, -13.443], [-2.137, 1.782, -12.533], [-0.17, 5.852, -12.386], [2.175, 7.189, -12.407], [-4.211, 7.851, -12.307], [-4.019, 5.024, -12.319], [-6.228, 3.783, -12.313], [-1.888, 9.177, -12.321], [0.08, 3.169, -12.194], [-4.055, 2.693, -11.319], [-0.255, 0.788, -11.133], [0.212, 8.232, -11.129], [-3.94, 10.201, -11.106], [1.764, 4.738, -10.98], [-2.0, 7.108, -10.983], [-2.076, 4.258, -10.922], [-6.036, 6.142, -10.876], [-3.785, 5.893, -10.206], [2.062, 6.878, -10.137], [-1.823, 9.937, -10.026], [-2.123, 1.992, -9.925], [-0.498, 5.696, -9.746], [-4.06, 8.105, -9.611], [-6.867, 4.428, -9.346], [-4.637, 3.947, -9.411], [-6.259, 7.61, -8.955], [-1.88, 7.919, -8.643], [-1.962, 3.997, -8.418], [1.866, 8.26, -8.189], [-4.14, 8.011, -7.229], [0.125, 3.936, -7.103], [-7.999, 4.05, -7.121], [-4.126, 4.073, -7.174], [-0.147, 8.04, -6.917], [-0.032, 10.131, -5.662], [-4.028, 6.05, -5.727], [-4.008, 10.004, -5.752], [0.023, 1.98, -5.647], [0.009, 5.955, -5.662], [2.007, 6.02, -4.257], [-2.007, 2.007, -4.257], [-2.007, 6.02, -4.257], [-2.007, 10.033, -4.257], [-6.02, 6.02, -4.257], [2.007, 8.027, -2.838], [-2.007, 4.013, -2.838], [-2.007, 8.027, -2.838], [-6.02, 4.013, -2.838], [-6.02, 8.027, -2.838], [-4.013, 8.027, -1.419], [0.0, 0.0, -1.419], [0.0, 4.013, -1.419], [0.0, 8.027, -1.419], [-4.013, 4.013, -1.419], [-4.013, 10.033, 0.0], [0.0, 2.007, 0.0], [0.0, 6.02, 0.0], [0.0, 10.033, 0.0], [-4.013, 6.02, 0.0], [-2.007, 6.02, 1.419], [-2.007, 10.033, 1.419], [-6.02, 6.02, 1.419], [2.007, 6.02, 1.419], [-2.007, 2.007, 1.419], [-2.007, 8.027, 2.838], [-6.02, 4.013, 2.838], [-6.02, 8.027, 2.838], [2.007, 8.027, 2.838], [-2.007, 4.013, 2.838], [0.0, 4.013, 4.257], [0.0, 8.027, 4.257], [-4.013, 4.013, 4.257], [-4.013, 8.027, 4.257], [0.0, 0.0, 4.257], [-0.028, 6.017, 5.733], [0.038, 10.041, 5.662], [-3.985, 6.006, 5.714], [-4.094, 10.019, 5.634], [0.022, 2.035, 5.716], [-2.069, 9.832, 6.926], [-1.983, 2.305, 7.131], [-5.967, 5.904, 7.148], [1.997, 6.008, 7.161], [-2.023, 5.987, 7.213], [1.881, 8.192, 8.309], [-5.982, 3.742, 8.374], [-2.574, 8.389, 8.847], [-1.481, 3.949, 9.085], [-5.637, 6.685, 9.466], [-1.992, 6.182, 9.471], [-3.738, 10.534, 9.566], [-0.202, 7.871, 9.645], [2.078, 5.331, 9.637], [-0.141, 0.91, 9.843], [-3.991, 3.379, 9.84], [0.226, 3.231, 10.548], [-4.064, 8.176, 10.625], [2.112, 7.542, 10.716], [-1.657, 9.556, 10.758], [-6.123, 4.131, 10.802], [-2.137, 2.147, 10.842], [-3.956, 5.587, 10.819], [0.064, 5.886, 10.855], [-2.08, 7.161, 11.85], [-1.863, 4.489, 11.919], [1.948, 5.076, 12.043], [-3.82, 10.493, 12.052], [-4.176, 3.088, 12.115], [-0.171, 1.157, 12.121], [-5.855, 6.488, 12.142], [0.188, 8.494, 12.193], [-4.037, 8.101, 13.187], [0.159, 3.464, 13.209], [-6.111, 4.092, 13.281], [-1.814, 9.467, 13.299], [2.227, 7.457, 13.3], [-0.052, 6.06, 13.275], [-2.09, 2.111, 13.313], [-3.786, 5.443, 13.292], [-5.734, 6.398, 14.55], [-1.731, 4.424, 14.472], [-3.736, 10.426, 14.536], [0.296, 8.423, 14.592], [-2.031, 7.064, 14.437], [1.994, 5.05, 14.496], [-4.056, 3.074, 14.577], [-0.046, 1.05, 14.568], [-3.792, 5.457, 15.749], [0.198, 3.445, 15.723], [-1.807, 9.455, 15.779], [2.217, 7.436, 15.776], [-4.063, 8.092, 15.74], [-0.069, 6.086, 15.757], [-6.089, 4.084, 15.812], [-2.08, 2.08, 15.819], [-2.136, 7.124, 16.978], [1.872, 5.117, 17.004], [-4.156, 3.114, 17.046], [-0.146, 1.108, 17.045], [-5.85, 6.478, 17.022], [-1.827, 4.468, 17.001], [-3.842, 10.484, 17.038], [0.173, 8.478, 17.066], [-4.074, 8.095, 18.213], [-0.063, 6.084, 18.225], [-6.091, 4.083, 18.281], [-2.074, 2.082, 18.277], [-3.799, 5.442, 18.262], [0.214, 3.437, 18.26], [-1.793, 9.465, 18.299], [2.22, 7.458, 18.311], [-5.726, 6.41, 19.496], [-1.718, 4.404, 19.489], [-3.728, 10.428, 19.53], [0.284, 8.422, 19.552], [-2.022, 7.068, 19.451], [1.986, 5.068, 19.484], [-4.04, 3.056, 19.525], [-0.026, 1.053, 19.533], [-3.798, 5.446, 20.723], [0.225, 3.447, 20.729], [-1.789, 9.466, 20.79], [2.212, 7.46, 20.805], [-4.071, 8.108, 20.708], [-0.043, 6.09, 20.739], [-6.09, 4.08, 20.806], [-2.071, 2.06, 20.798], [-2.146, 7.111, 21.901], [1.895, 5.122, 21.999], [-4.163, 3.1, 22.012], [-0.133, 1.109, 22.032], [-5.831, 6.473, 21.992], [-1.822, 4.442, 21.963], [-3.837, 10.499, 22.041], [0.181, 8.478, 22.109]]}}], "notes_on_the_results": {"notes": ["the search could add or remove atoms at the chemical potentials given, as if from a reservoir, and the interface energy includes what that gained; had the two crystals been their only source, with pure elements left over, the same cells would give 1.11 J/m², or less if those elements reacted in turn"]}, "run_times": ["structure search with the learned potential PET-MAD (182 atoms): 1,101 s on 16 vCPUs (AMD EPYC).", "r²SCAN relaxation in our DFT code (182 atoms): 268 s on 16 vCPUs (AMD EPYC).", "r²SCAN single point in our DFT code (182 atoms): 1,285 s on 60 vCPUs (Intel Xeon)."]}